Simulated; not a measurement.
{"formula": "HfV2", "space_group": "Fd-3m", "property": "relaxed structure and ground state", "method": {"name": "BEEF-vdW", "program": "VASP 6.6.1", "in_general": "The crystal is relaxed with density functional theory in VASP, a plane-wave PAW code, using BEEF-vdW, a nonlocal van der Waals functional that was trained on molecules, solids and surfaces, with spin. DFT starts from a learned potential's guess (PET-MAD or PET-OMat) where that lies near the starting structure, and from the starting structure too where the guess goes far. A few collinear magnetic orders are tried wherever a moment survives, and the relaxation keeps the starting symmetry unless such an order lowers it. All this is at 0 K, for perfectly ordered crystals, without zero-point energy, spin–orbit coupling or a Hubbard U. VASP gives the energies, forces and stresses, and our own optimiser moves the atoms and the cell, with the stress corrected for the finite cutoff."}, "values": {"volume_Å3_per_atom": 16.38, "density_g_per_cm3": 9.47, "formation_energy_eV_per_atom": 0.036, "band_gap_eV": 0.0, "magnetic_order": "none"}, "structure": {"origin_choice": 2, "cell": {"a": 7.326}, "sites": [["Hf", "8a", 0.125, 0.125, 0.125], ["V", "16d", 0.5, 0.5, 0.5]], "relaxed_in": "BEEF-vdW", "starting_structure": "a measured one from the Crystallography Open Database", "before_relaxation": {"space_group": "Fd-3m", "origin_choice": 2, "cell": {"a": 7.387}, "sites": [["Hf", "8a", 0.125, 0.125, 0.125], ["V", "16d", 0.5, 0.5, 0.5]]}}, "measured": ["Measured at an unlisted temperature: a = 7.387 Å (Rapp and Benediktsson, Physics Letters A 74, 449, 1979; COD 1538991). The relaxed volume is 2.5% smaller."], "notes_on_the_results": {"notes": ["Relaxed HfV₂: space group Fd-3m, 6 atoms in the primitive cell, 16.38 Å³ per atom, 9.47 g/cm³", "Neighbours: Hf has 12 V at 3.04 Å and 4 Hf at 3.17 Å. V has 6 V at 2.59 Å and 6 Hf at 3.04 Å [icosahedron].", "Formation energy: 0.036 eV per atom, from hcp Hf (space group P6_3/mmc) and bcc V (space group Im-3m).", "Magnetism: no moments. No lower state came from starting with parallel or opposed spins.", "Band gap (BEEF-vdW): none, so it is a metal. The density of states at the Fermi level, averaged over about 0.1 eV, is 2.53 per eV per atom."]}, "run_times": {"this_calculation": ["VASP, BEEF-vdW single point, 8 runs: from 37 s (6 atoms, 6×6×6 k-mesh, light settings) to 4.4 min (12 atoms, 108 k-points, spin-polarised, light settings) on 16 vCPUs, summing to 18 min.", "The learned potential PET-OMat, finite-difference Hessian to precondition DFT's relaxation (6 atoms): 11 s on 4 vCPUs (AMD EPYC).", "VASP, BEEF-vdW relaxation (6 atoms, 6×6×6 k-mesh, 3 steps): 1.8 min on 16 vCPUs (AMD EPYC).", "VASP, BEEF-vdW single point with band energies (6 atoms, 432 k-points, bands at 51 k-points): 81 s on 16 vCPUs (AMD EPYC).", "Together these used 5.6 vCPU-hours."]}}